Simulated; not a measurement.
{"formula": "SrGe2S5", "space_group": "Fd-3m", "property": "relaxed structure and formation energy", "method": {"name": "r²SCAN+rVV10", "program": "dft", "known_error": "On compounds with a large volume per atom in our tests, it missed measured formation enthalpies by 0.06 eV per atom and volumes by 1.7% on average. Its competing phases and elements may have used any of our builds. Put on one zero, their energies agreed within 0.13 meV per atom in nine of ten, but about one magnetic run in fifty ended in another state."}, "notes": ["A learned potential took the relaxation's first steps, and DFT finished it. No distortion of lower symmetry was looked for, except any that an order of spins or orbitals brings, so the crystal may be unstable against one.", "The hull is built from a list of measured and predicted phases of these elements, in the same method. Most of those were relaxed by a learned potential and then loosely by DFT, which in a few left the potential's cell as it was.", "A label such as S1 counts that element's sites, in the structure's order.", "Our list of phases has no other structure of this formula, so none was compared.", "The gap in r²SCAN+rVV10 is typically 20 to 30% too narrow, by our tests."], "values": {"formation_energy_eV_per_atom": -0.945, "energy_above_hull_meV_per_atom": 3, "cohesive_energy_eV_per_atom": 4.13, "band_gap_eV": 2.55, "gap_is_direct": true, "least_direct_gap_eV": 2.55, "density_g_per_cm3": 3.31, "volume_Å3_per_atom": 24.65, "magnetic_order": "none", "dimensions_of_bonding": 3, "is_polar": false, "nearest_neighbours_Å": {"Ge–S": 2.14, "Sr–S": 3.16}, "neighbours": {"Sr": "12 S (6 at 3.16 and 6 at 3.88 Å) [distorted SrS₁₂ icosahedron]", "Ge": "4 S (1 at 2.14 and 3 at 2.23 Å) [GeS₄ tetrahedron]", "S1": "1 Ge at 2.14 Å and 3 Sr at 3.16 Å", "S2": "2 Ge at 2.23 Å (104° apart) and 2 Sr at 3.88 Å"}, "shortest_distances_of_other_pairs_Å": {"Ge–Ge": 3.51}, "lowest_mixture_of_other_formulas": [{"formula": "GeS2", "space_group": "I-42d", "share_of_atoms": 0.562, "formation_energy_eV_per_atom": -0.399, "structure_is_from": "the Materials Project"}, {"formula": "Sr2GeS4", "space_group": "P2_1/m", "share_of_atoms": 0.438, "formation_energy_eV_per_atom": -1.655, "structure_is_from": "the Materials Project"}], "energy_above_that_mixture_meV_per_atom": 3}, "structure": {"origin_choice": 2, "cell": {"a": 14.666}, "sites": [["Sr", "16c", 0, 0, 0], ["Ge", "32e", 0.2903, 0.2903, 0.2903], ["S", "32e", 0.2059, 0.2059, 0.2059], ["S", "48f", 0.4472, 0.125, 0.125]], "relaxed_in": "r²SCAN+rVV10", "before_relaxation": {"source": "a guess, made by putting other elements into another crystal's structure, and relaxing or resizing it with learned potentials", "space_group": "Fd-3m", "origin_choice": 2, "cell": {"a": 14.766}, "sites": [["Sr", "16c", 0, 0, 0], ["Ge", "32e", 0.2904, 0.2904, 0.2904], ["S", "32e", 0.2064, 0.2064, 0.2064], ["S", "48f", 0.4483, 0.125, 0.125]]}}, "notes_on_the_results": {"notes": ["Through its 12 S, Sr shares faces with 6 Sr, edges with 6 Ge, and corners with 6 Ge. Through its 4 S, Ge shares edges with 3 Sr, and corners with 3 Sr and 3 Ge (Ge–S–Ge 104°).", "The formation energy is relative to fcc Sr (ferromagnetic in r²SCAN+rVV10, unlike the real metal; the moments lower that metal by about 8 meV per Sr atom), diamond Ge and orthorhombic S₈.", "The relaxed crystal is itself among the listed phases, one built by analogy with a form of BaGe₂S₅.", "No moments survive from a start with parallel spins.", "The band gap is direct, at L."]}, "run_times": {"relaxation_and_ground_state": ["The learned potential PET-MAD, first guess at the structure, which DFT may not use (32 atoms): 21 s on 4 vCPUs (AMD EPYC).", "r²SCAN+rVV10 single point (32 atoms, 16 k-points, spin-polarised): 22 s on 4 vCPUs (AMD EPYC).", "r²SCAN+rVV10 single point (32 atoms, 4×4×4 k-mesh): 20 s on 16 vCPUs (AMD EPYC).", "r²SCAN+rVV10 relaxation (32 atoms, 16 k-points, 5 steps): 12 s on 16 vCPUs (AMD EPYC).", "r²SCAN+rVV10 single point with band energies (32 atoms, 16 k-points, bands at 8 k-points): 10 s on 16 vCPUs (AMD EPYC).", "r²SCAN+rVV10 single point with band energies (32 atoms, 16 k-points, bands at 3 k-points): 18 s on 4 vCPUs (AMD EPYC).", "Together these used 15 vCPU-minutes."]}}